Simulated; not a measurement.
{"formula": "CaY2Al2", "space_group": "P4/mbm", "property": "electric field gradients and quadrupole couplings", "method": {"name": "r²SCAN", "program": "dft", "known_error": "In our tests on 74 crystals, none a known magnet or with a U, 83 quadrupole couplings lay typically 10% from the measured ones, but small ones can be far off, and in four salts with nearly degenerate d orbitals Fe's Mössbauer splittings were mostly 1.6 to 3 times too large."}, "notes": ["The gradients are for atoms at rest. Vzz is the tensor's principal value of largest size. A coupling is the size of eQVzz/h, for the isotope's tabulated quadrupole moment Q (Stone, IAEA, INDC(NDS)-0833, 2021).", "The gradients are those of the magnetic state, whose order, uneven filling of the orbitals or slight distortion can give a site a gradient or an asymmetry that the structure's symmetry forbids. Where it makes a site's atoms differ, the largest is given. An NQR line leaves out the hyperfine field of that order, which would split it."], "caution": "Some of these results are doubtful; see the notes after them.", "values": {"sites": {"Ca": {"Vzz_1e21_V_per_m2": 3.01, "asymmetry": 0.0, "isotope": "43Ca", "quadrupole_coupling_size_MHz": 2.97, "highest_NQR_line_MHz": 0.636}, "Y": {"Vzz_1e21_V_per_m2": 6.95, "asymmetry": 0.28}, "Al": {"Vzz_1e21_V_per_m2": 1.99, "asymmetry": 0.45, "Vzz_axis": "along c", "isotope": "27Al", "quadrupole_coupling_size_MHz": 7.04, "highest_NQR_line_MHz": 2.04}}}, "structure": {"cell": {"a": 8.332, "c": 3.907}, "sites": [["Ca", "2a", 0, 0, 0], ["Y", "4h", 0.1764, 0.6764, 0.5], ["Al", "4g", 0.3839, 0.8839, 0]], "relaxed_in": "r²SCAN", "starting_structure": "a calculated one from the Alexandria database"}, "ground_state": {"method": "r²SCAN", "program": "dft", "energy_above_hull_meV_per_atom": 55, "magnetic_order": "ferromagnetic"}, "notes_on_the_results": {"notes": ["By Löwdin's projections, Al's p orbital along the axis of Vzz holds 0.78 electrons, and the two across it 0.91 each on average. These counts move charge from anions to cations, so they compare only between sites with like neighbours, and to about 0.03 electron. In our tests an imbalance of under 0.2 electron followed the gradient poorly.", "At Ca and Y, a coarser mesh of k-points may change the gradient by up to a quarter, or by 0.04 × 10²¹ V/m² where it is small.", "The remaining notes are on the crystal's structure and ground state.", "DFT often gives a metal weak moments that the real one lacks, so this one's may not be real."]}, "run_times": {"this_property": ["r²SCAN single point with electric field gradients, 2 runs (10 atoms, spin-polarised): 30 s (704 k-points) and 54 s (1,400 k-points) on 16 vCPUs (AMD EPYC).", "r²SCAN single point (10 atoms, 448 k-points, spin-polarised): 31 s on 16 vCPUs (AMD EPYC).", "Together these used 31 vCPU-minutes."]}}